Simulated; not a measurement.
{"formula": "NaCa2ScTe4", "space_group": "P2/m", "property": "band gap", "method": {"name": "HSE06, without phonons or spin–orbit coupling, but for the values that name the coupling", "program": "dft", "known_error": "In our tests on 150 semiconductors to which it gave 1 to 4 eV, HSE06 missed the measured gap by 0.3 eV on average, and was up to about 1 eV too narrow in ionic ones."}, "notes": ["The change that spin–orbit coupling makes to the gap is from HSE06 made self-consistent with it.", "In our tests on 16 gaps under 4 eV, HSE06 with the coupling was 0.2 eV narrower than measured on average, and it can be 1 eV narrower in an ionic crystal."], "structure": {"cell": {"a": 7.52, "b": 4.377, "c": 7.634, "beta": 108.64}, "sites": [["Na", "1a", 0, 0, 0], ["Ca", "1e", 0.5, 0.5, 0], ["Ca", "1g", 0.5, 0, 0.5], ["Sc", "1f", 0, 0.5, 0.5], ["Te", "2m", 0.2323, 0, 0.7346], ["Te", "2n", 0.2403, 0.5, 0.2613]], "relaxed_in": "r²SCAN+rVV10", "starting_structure": "a calculated one from the Alexandria database"}, "values": {"band_gap_eV": 1.2, "gap_type": "direct", "valence_top_at": "Γ", "conduction_bottom_at": "Γ", "least_direct_gap_eV": 1.2, "band_gap_with_spin_orbit_eV": 0.92, "least_direct_gap_with_spin_orbit_eV": 0.92}, "ground_state": {"method": "r²SCAN+rVV10", "program": "dft", "energy_above_hull_meV_per_atom": 63, "band_gap_eV": 0.75, "band_gap_with_spin_orbit_eV": 0.49, "magnetic_order": "none"}, "run_times": {"this_property": ["HSE06 single point with band energies (8 atoms, 54 k-points, bands at 3 k-points): 54 s on 16 vCPUs (Intel Xeon).", "HSE06 single point (8 atoms, 16 k-points): 5 s on 16 vCPUs (AMD EPYC).", "HSE06+SOC single point (8 atoms, 16 k-points): 86 s on 16 vCPUs (Intel Xeon).", "Together these used 39 vCPU-minutes."]}}